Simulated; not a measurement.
{"formula": "Ni3In", "space_group": "P6_3/mmc", "property": "dilute substitutional solute", "of": {"solute": "Ta"}, "method": {"name": "r²SCAN supercell, relaxed in a fixed cell and corrected for its strain", "program": "dft", "known_error": "In pure non-magnetic metals, plain r²SCAN missed 22 measured heats of solution by 0.13 eV on average and up to 0.5, 32 changes of volume by 0.6 Å³ and up to 3.8, with transition metals' the worst, and 18 bindings with a vacancy by 0.07 eV and up to 0.2, and all three heats at saturation were 0.3 to 0.7 eV too high; no compound was checked; no magnet was checked in this functional."}, "notes": ["One atom of Ta took the place of one of In or Ni in an antiferromagnetic supercell of 64 atoms that repeats every 9.9 Å, and the atoms were relaxed in the fixed cell. Each of three unlike sites was calculated."], "caution": "The crystal's structure or ground state is in some doubt; see the notes after the results.", "structure": {"cell": {"a": 5.298, "c": 4.175}, "sites": [["Ni", "6h", 0.844, 0.688, 0.25], ["In", "2c", "1/3", "2/3", 0.25]], "relaxed_in": "r²SCAN", "starting_structure": "a calculated one from the Materials Project"}, "values": {"replaces": "In", "heat_of_solution_from_its_element_eV": -1.52, "chemical_potential_of_the_replaced_atom_for_that_heat_from_its_element_eV": -0.44, "heat_of_solution_at_saturation_eV": -0.05, "change_of_volume_Å3_per_solute_atom": -3.9}, "ground_state": {"method": "r²SCAN", "program": "dft", "energy_above_hull_meV_per_atom": 51, "magnetic_order": "antiferromagnetic"}, "notes_on_the_results": {"notes": ["Its heat of solution on In is −1.52 eV, counted from bcc Ta (space group Im-3m), so dissolving it gives off heat. By these energies the host lies above a mixture of other phases, and so can't grow in equilibrium. The conditions that those would set stand in for its growth, with a chemical potential, counted from the element at 0 K, of −0.44 eV for In. The heat would be −0.10 eV on Ni and −0.02 eV on Ni. At saturation the heat on In is −0.05 eV, with chemical potentials, counted from the elements at 0 K, of −1.47 eV for Ta and −0.44 eV for In, in equilibrium with elemental Ni, solid NiIn from the Materials Project and solid TaNi₆In (structure by analogy). That heat depends on how stable solid TaNi₆In really is, for which only a predicted structure was used. With little or no cost even then, it may dissolve far beyond the dilute limit, or form a compound that isn't listed. The host lies 51 meV per atom above its competing phases of other formulas, and is taken as level with them for the chemical potentials, which is a convention: setting them by the host and some of those phases could move a heat by many times that much.", "With the Ta on In, relaxing moves the nearest atoms: 12 Ni by 0.05 Å inwards. The Ta stays on the site, and as nearest neighbours has 12 Ni at 2.60 Å. By the cell's stress and the host's bulk modulus, each atom of Ta would shrink the crystal by 3.9 Å³, or 31% of a mean atom's volume. The Ta itself has next to no moment. The cell has a net moment of 0.29 μB.", "On Ni the Ta would change the volume by +8.1 Å³, and has 8 Ni at 2.42 to 2.86 Å and 4 In at 2.82 to 2.91 Å. On Ni it would change the volume by +8.1 Å³, and has 8 Ni at 2.43 to 2.87 Å and 4 In at 2.81 to 2.91 Å.", "No site between the atoms was calculated. Each cell was relaxed again after the Ta had been pushed 0.3 Å off its place, so that no symmetry could hold it. That gained no more than 0.02 eV. A lower form may still have been missed. Zero-point motion and the entropy of vibrations are left out.", "The remaining notes are on the crystal's structure and ground state.", "DFT often gives a metal weak moments that the real one lacks, so this one's may not be real.", "In its magnetic order, a distortion strains the crystal by up to 0.3%, which is averaged out in the structure that is given."]}, "run_times": {"this_property": ["Choice of a supercell: 2 s on 16 vCPUs (AMD EPYC).", "r²SCAN single point, 12 runs (spin-polarised): from 21 s (16 atoms, 768 k-points) to 11 min (64 atoms, 192 k-points) on 16 vCPUs, summing to 35 min.", "r²SCAN relaxation in a fixed cell, 9 runs (64 atoms, 3×3×3 k-mesh, spin-polarised): from 76 s to 7.2 min (both of those: 5 steps) on 16 vCPUs, summing to 30 min.", "Together these used 17 vCPU-hours.", "Its runs, timed or not, include those on the perfect crystal, but not any shared ones behind its elements' energies and its competing phases."]}}